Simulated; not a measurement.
{"formula": "LaSb", "space_group": "Fm-3m", "property": "Raman spectrum", "method": {"name": "harmonic modes at Γ, from force constants by displacements in r²SCAN+rVV10", "program": "The DFT code, with our own scripts for the modes and their symmetries", "known_error": "In our tests on 8 metals, half of 23 measured Raman lines were met within 2.1%, but three were 13 to 15% off."}, "notes": ["The k-points can move a metal's low modes far: in our tests a denser mesh raised one by half in one metal, and made a large imaginary one real in another.", "The values leave out spin–orbit coupling."], "values": {"lines_allowed_by_symmetry": 0, "strongest_line_cm-1": null, "strongest_line_percent_of_area": null, "strongest_line_efficiency_1e-9_per_cm_per_sr": 0, "total_efficiency_1e-9_per_cm_per_sr": 0, "lines": [], "optical_modes_by_where_symmetry_allows_them": {"infrared": "T1u"}}, "structure": {"cell": {"a": 6.532}, "sites": [["La", "4a", 0, 0, 0], ["Sb", "4b", 0.5, 0.5, 0.5]], "relaxed_in": "r²SCAN+rVV10", "starting_structure": "a measured one from the Crystallography Open Database"}, "ground_state": {"method": "r²SCAN+rVV10", "program": "dft", "energy_above_hull_meV_per_atom": 0, "magnetic_order": "none"}, "notes_on_the_results": {"notes": ["There is no first-order Raman line. Weaker scattering by pairs of phonons isn't calculated.", "A separate calculation of its harmonic spectrum, by frozen waves, found no imaginary mode at its own wavevectors.", "The remaining notes are on the crystal's structure and ground state.", "Spin–orbit coupling takes the ground state's density of states at the Fermi level from 0.07 to 0.10 per eV per atom."]}, "run_times": {"this_property": ["r²SCAN+rVV10 finite-difference Γ-point phonons with their ground state (2 atoms, 14×14×14 k-mesh): 20 s on 16 vCPUs (AMD EPYC)."]}}